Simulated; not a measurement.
{"material": "amorphous SiO₂/largely crystalline HfO₂ with an oxide layer of Mg, at 3.6×10¹⁴ cations/cm²", "family": "thinner and thicker dipole layers between amorphous silica and largely crystalline hafnia", "design": {"dopant": "Mg", "codopant": null, "share": 50, "cations": 4}, "added_cations_1e14_per_cm2": {"Mg": 3.63}, "method": "Learned potentials made this structure. NEP89 quenched the two films, and PET-MAD relaxed them, and then, with every mass set to 25 u, melted the middle of the stack at 5000 K, held it at 3200 K for 4.5 ps, cooled it to 1400 K in 9 ps and then to 100 K, and relaxed it. r²SCAN at 500 eV (PAW, Γ point, dipole correction) then relaxed it for up to 12 steps, towards 0.12 eV/Å. Atoms tagged 0 stayed where the potentials put them, and those tagged 2 moved as one body. The undoped stacks' and crystalline oxides' values were calculated beforehand in the DFT code, with the same PAW files. A threshold shift is the vacuum step of a blank, which is the same stack with a layer of HfO₂, less this stack's. The blank's layer has as many cations as this one. What HSE06 adds to the blank is taken from a blank with eight. No cell was tested for whether bonds still join the silica to the hafnia.", "check_against_measurements": "At this dose the method failed its check. With La, Al and Y, mean shifts from the blank were 0.165 V off, where predicting no shift gives 0.166, though the three came out in the measured order. From the stack with no layer, which wasn't the check's zero, they were 0.05 V off. The measured values were interpolated or scaled from other doses, and the other elements and quantities are unchecked at this one. Measured with Mg alone, in other stacks: −0.2 V (Ritzenthaler et al., ICICDT 2015) and −0.5 V (Sato et al., VLSI Symposium 2008), both at unknown doses.", "limits": "There is no silicon channel, gate metal or fixed charge, and the layer was put at the interface by hand. The potentials have no explicit long-range electrostatics. PET-MAD's energies favour large dipoles more than r²SCAN's do, so it probably exaggerates differences between layers. The slab's free faces can set its gap. The melt's height is fixed by an assumed volume for each oxide, which the added thickness mostly repeats.", "note": "This is one small glass. Its step scatters from glass to glass by 0.6 to 1.2 V, depending on the layer, so only the mean of many is a prediction. A state's shares are as the DFT code divides it among the atoms, and another division would give other shares.", "zero_of_the_shifts": "The blank only adds HfO₂ to HfO₂, which should shift nothing, yet its vacuum step lies 0.21 ± 0.05 V from that of the stack with no layer, for an unknown cause. So the zero of these shifts is unsure by about that much, and those from the blank were mostly more negative than the measured ones.", "threshold_shift_of_all_cells_V": {"mean": -0.235, "standard_error": 0.078, "cells": 127, "mean_from_the_stack_with_no_layer": -0.021}, "r2SCAN": {"vacuum_step_hafnia_less_silica_eV": -1.37, "slab_gap_eV": 4.023, "highest_filled_state_shares": {"Si": 0.05, "O": 0.94, "Hf": 0.01, "Mg": 0.01}, "lowest_empty_state_shares": {"Si": 0.0, "O": 0.4, "Hf": 0.6, "Mg": 0.0}, "threshold_shift_V": -0.454, "largest_force_left_eV_per_angstrom": 0.094, "dopants": {"Mg": {"effective_coordination_number": 3.94, "oxygen_bond_angstrom": 2.038, "share_of_its_oxygens_on_Si": 0.57, "share_of_its_oxygens_on_Hf": 0.71}}, "Si_O_Si_bridges": 43, "oxygens_on_one_Si": 10, "O_O_bonds": 0}, "structure_from_the_learned_potentials": {"cell_angstrom": [10.5, 10.5, 27.0], "elements": "Si O Si O O O O O O Si O O Si O O O Si O O O Si O O O Si O O O O O Si O Si Si Si Si Si Si O O O O O Si Si O O O Si O O Si O Si Si O O Si O Si O O O O Si O O O O O Si O O Hf O O O O O O O O Hf Hf O Hf O O Hf O O O O O O O O O Hf Hf Hf Hf Hf Hf Hf O Hf O O O O O Hf Hf Hf Hf O O O Hf O O O Hf O O O Hf O O O O O Hf Hf O O O O Hf O Hf O O Mg Mg O Mg O O O Mg", "tags": "00101001100001000111111100000101000011100011011011010110011001000110111021122122111211212121211222121211122111121121221122221122221212211212122111111111", "positions_angstrom": [[4.132, 8.754, 5.764], [2.688, 8.373, 5.062], [8.703, 9.291, 13.449], [7.721, 10.191, 6.125], [8.406, 8.453, 14.735], [3.812, 10.216, 6.372], [1.936, 1.716, 5.882], [3.579, 3.306, 9.729], [3.579, 8.689, 12.537], [5.612, 3.394, 6.476], [0.353, 2.418, 7.972], [10.269, 0.332, 6.478], [8.254, 7.881, 8.299], [9.821, 6.324, 11.365], [8.756, 3.938, 7.734], [3.432, 5.638, 8.182], [9.342, 2.672, 8.565], [1.414, 1.202, 14.515], [1.924, 6.716, 11.953], [3.526, 0.784, 10.621], [3.349, 7.482, 11.581], [5.817, 4.748, 10.369], [5.665, 2.225, 10.68], [1.241, 6.162, 9.512], [0.407, 1.832, 6.434], [3.043, 1.366, 8.151], [9.001, 9.326, 8.282], [4.945, 4.82, 6.052], [0.233, 7.231, 5.383], [8.559, 8.512, 12.062], [9.237, 6.753, 5.822], [3.287, 7.746, 9.936], [8.638, 3.799, 6.107], [2.546, 6.866, 8.807], [3.883, 5.871, 6.627], [1.753, 7.31, 5.909], [0.858, 5.918, 11.059], [4.612, 1.394, 11.645], [1.335, 1.992, 10.348], [9.83, 2.774, 5.606], [2.514, 5.866, 5.732], [5.71, 3.415, 8.08], [10.431, 2.418, 12.599], [0.904, 10.149, 14.562], [7.04, 8.724, 5.906], [5.639, 4.444, 13.13], [10.154, 10.1, 13.503], [8.46, 1.379, 8.087], [5.216, 3.44, 9.653], [9.406, 2.958, 10.147], [4.424, 7.41, 6.652], [8.398, 7.08, 11.31], [5.634, 8.903, 5.102], [5.807, 5.433, 11.857], [0.221, 2.908, 11.097], [9.16, 6.843, 7.445], [8.917, 5.226, 5.394], [2.798, 1.87, 9.657], [7.975, 7.375, 9.78], [3.354, 1.25, 6.583], [6.888, 8.104, 7.427], [2.702, 4.326, 14.322], [7.098, 3.296, 5.81], [4.581, 2.198, 6.072], [8.854, 0.055, 7.238], [0.341, 10.091, 16.115], [7.762, 0.166, 13.498], [1.863, 7.658, 7.529], [7.236, 6.209, 12.001], [4.553, 6.421, 11.848], [6.118, 0.121, 13.847], [8.114, 7.74, 5.159], [9.265, 1.55, 21.884], [7.043, 1.798, 16.397], [8.536, 5.019, 18.301], [6.456, 1.547, 21.934], [9.266, 5.052, 21.881], [8.119, 8.523, 18.166], [1.526, 3.299, 20.122], [4.021, 8.548, 21.885], [2.921, 8.438, 18.326], [0.729, 3.481, 16.652], [1.639, 8.402, 16.719], [0.06, 10.297, 21.51], [5.891, 1.523, 14.666], [4.295, 3.343, 17.801], [4.016, 1.555, 21.88], [5.619, 3.686, 16.114], [7.893, 1.549, 20.411], [5.455, 1.507, 17.698], [4.057, 6.798, 19.925], [3.174, 7.14, 16.052], [9.271, 8.55, 21.884], [7.451, 10.314, 16.539], [8.224, 6.678, 16.402], [4.013, 5.052, 21.885], [6.455, 5.048, 21.935], [4.051, 3.306, 19.925], [6.964, 5.151, 16.841], [5.31, 6.799, 21.511], [6.98, 8.355, 16.235], [2.644, 5.05, 20.409], [9.546, 3.096, 17.683], [9.54, 6.952, 17.869], [4.313, 6.806, 17.71], [6.776, 3.299, 20.121], [0.062, 6.799, 21.506], [5.571, 5.081, 18.265], [5.438, 0.254, 12.404], [8.115, 1.626, 18.286], [0.2, 1.382, 18.093], [9.302, 3.298, 19.927], [4.458, 3.426, 14.379], [1.68, 1.58, 16.678], [7.892, 5.049, 20.41], [4.295, 10.339, 17.893], [9.305, 10.297, 19.927], [1.206, 5.05, 21.932], [8.096, 3.584, 16.28], [9.313, 10.381, 17.642], [1.205, 1.548, 21.938], [6.462, 8.55, 21.936], [6.779, 10.298, 20.119], [5.305, 3.299, 21.509], [3.316, 2.711, 16.134], [5.377, 8.686, 17.618], [6.781, 6.8, 20.124], [5.313, 10.297, 21.509], [1.529, 10.299, 20.122], [4.055, 10.296, 19.928], [9.148, 1.509, 15.943], [9.305, 6.8, 19.924], [0.657, 6.56, 16.74], [2.648, 8.55, 20.411], [2.642, 1.55, 20.411], [2.935, 1.636, 18.35], [3.021, 5.03, 17.972], [1.532, 6.801, 20.117], [1.804, 8.842, 14.588], [0.056, 3.298, 21.511], [2.91, 10.292, 16.501], [7.897, 8.549, 20.412], [1.212, 8.548, 21.934], [0.101, 8.701, 18.072], [1.916, 5.072, 16.15], [3.76, 8.402, 14.41], [0.969, 4.324, 11.388], [9.429, 1.502, 13.99], [5.65, 9.297, 14.676], [5.731, 6.652, 16.164], [3.772, 2.268, 12.783], [1.813, 2.835, 13.334]]}, "structure_after_r2SCAN": {"cell_angstrom": [10.5, 10.5, 27.0], "elements": "Si O Si O O O O O O Si O O Si O O O Si O O O Si O O O Si O O O O O Si O Si Si Si Si Si Si O O O O O Si Si O O O Si O O Si O Si Si O O Si O Si O O O O Si O O O O O Si O O Hf O O O O O O O O Hf Hf O Hf O O Hf O O O O O O O O O Hf Hf Hf Hf Hf Hf Hf O Hf O O O O O Hf Hf Hf Hf O O O Hf O O O Hf O O O Hf O O O O O Hf Hf O O O O Hf O Hf O O Mg Mg O Mg O O O Mg", "tags": "00101001100001000111111100000101000011100011011011010110011001000110111021122122111211212121211222121211122111121121221122221122221212211212122111111111", "positions_angstrom": [[4.132, 8.754, 5.764], [2.688, 8.373, 5.062], [9.063, 9.252, 13.288], [7.721, 10.191, 6.125], [8.78, 8.331, 14.516], [3.812, 10.216, 6.372], [1.936, 1.716, 5.882], [3.729, 3.261, 9.817], [3.884, 8.618, 12.43], [5.612, 3.394, 6.476], [0.353, 2.418, 7.972], [10.269, 0.332, 6.478], [8.254, 7.881, 8.299], [9.865, 6.254, 11.386], [8.756, 3.938, 7.734], [3.432, 5.638, 8.182], [9.342, 2.672, 8.565], [1.816, 1.086, 14.389], [1.989, 6.76, 11.929], [3.723, 0.71, 10.572], [3.472, 7.412, 11.532], [6.024, 4.698, 10.356], [5.881, 2.142, 10.576], [1.227, 6.217, 9.508], [0.407, 1.832, 6.434], [3.043, 1.366, 8.151], [9.001, 9.326, 8.282], [4.945, 4.82, 6.052], [0.233, 7.231, 5.383], [8.806, 8.568, 11.869], [9.237, 6.753, 5.822], [3.36, 7.71, 9.904], [8.638, 3.799, 6.107], [2.546, 6.866, 8.807], [3.883, 5.871, 6.627], [1.753, 7.31, 5.909], [0.917, 5.933, 11.058], [4.884, 1.269, 11.551], [1.489, 1.964, 10.359], [9.83, 2.774, 5.606], [2.514, 5.866, 5.732], [5.71, 3.415, 8.08], [10.695, 2.414, 12.583], [1.3, 10.036, 14.424], [7.04, 8.724, 5.906], [5.931, 4.404, 13.076], [10.534, 10.014, 13.374], [8.46, 1.379, 8.087], [5.358, 3.407, 9.666], [9.522, 2.929, 10.154], [4.424, 7.41, 6.652], [8.492, 7.09, 11.272], [5.634, 8.903, 5.102], [5.948, 5.418, 11.824], [0.374, 2.91, 11.066], [9.16, 6.843, 7.445], [8.917, 5.226, 5.394], [2.948, 1.83, 9.679], [8.011, 7.315, 9.755], [3.354, 1.25, 6.583], [6.888, 8.104, 7.427], [3.07, 4.196, 14.214], [7.098, 3.296, 5.81], [4.581, 2.198, 6.072], [8.854, 0.055, 7.238], [0.742, 9.957, 15.972], [8.136, 0.13, 13.399], [1.863, 7.658, 7.529], [7.274, 6.355, 12.018], [4.569, 6.231, 11.787], [6.485, 0.046, 13.716], [8.114, 7.74, 5.159], [9.791, 1.453, 21.748], [7.487, 1.684, 16.284], [9.028, 4.921, 18.148], [6.982, 1.451, 21.798], [9.792, 4.956, 21.745], [8.607, 8.434, 18.022], [2.052, 3.202, 19.986], [4.548, 8.452, 21.749], [3.415, 8.353, 18.186], [1.194, 3.372, 16.525], [2.098, 8.31, 16.591], [0.586, 10.2, 21.374], [6.266, 1.425, 14.565], [4.774, 3.254, 17.673], [4.542, 1.458, 21.744], [6.05, 3.603, 15.992], [8.42, 1.453, 20.275], [5.922, 1.399, 17.572], [4.584, 6.701, 19.789], [3.644, 7.061, 15.916], [9.798, 8.454, 21.748], [7.931, 10.216, 16.37], [8.697, 6.594, 16.262], [4.54, 4.956, 21.749], [6.981, 4.951, 21.799], [4.577, 3.209, 19.789], [7.432, 5.057, 16.697], [5.836, 6.702, 21.375], [7.445, 8.257, 16.082], [3.171, 4.954, 20.273], [10.012, 2.989, 17.532], [10.016, 6.854, 17.729], [4.797, 6.72, 17.563], [7.302, 3.203, 19.985], [0.589, 6.702, 21.37], [6.067, 4.994, 18.138], [5.788, 0.156, 12.274], [8.586, 1.524, 18.157], [0.681, 1.272, 17.963], [9.828, 3.201, 19.791], [4.823, 3.29, 14.292], [2.142, 1.472, 16.555], [8.419, 4.953, 20.274], [4.753, 10.235, 17.75], [9.831, 10.201, 19.791], [1.733, 4.953, 21.796], [8.538, 3.472, 16.137], [9.788, 10.28, 17.524], [1.732, 1.451, 21.802], [6.989, 8.454, 21.8], [7.306, 10.202, 19.983], [5.832, 3.203, 21.372], [3.768, 2.6, 16.027], [5.86, 8.604, 17.473], [7.307, 6.704, 19.988], [5.839, 10.201, 21.373], [2.056, 10.203, 19.986], [4.582, 10.199, 19.792], [9.623, 1.418, 15.87], [9.832, 6.704, 19.788], [1.126, 6.462, 16.61], [3.175, 8.454, 20.275], [3.168, 1.453, 20.275], [3.415, 1.528, 18.215], [3.509, 4.937, 17.822], [2.058, 6.704, 19.981], [2.198, 8.728, 14.465], [0.582, 3.201, 21.375], [3.358, 10.188, 16.354], [8.424, 8.453, 20.276], [1.739, 8.451, 21.798], [0.592, 8.598, 17.954], [2.353, 4.975, 16.01], [4.18, 8.315, 14.288], [1.102, 4.339, 11.311], [9.793, 1.42, 13.932], [6.054, 9.211, 14.538], [6.197, 6.562, 16.027], [4.108, 2.134, 12.723], [2.15, 2.731, 13.228]]}, "run_times": ["melt and quench of 2 cells with the learned potential PET-MAD, 64 runs (152 atoms): 2,771 to 5,399 s each on 4 vCPUs (AMD EPYC, Intel Xeon).", "r²SCAN relaxation, 128 runs (152 atoms): 72 to 537 s each on 16 vCPUs (AMD EPYC, Intel Xeon).", "HSE06 single point, 4 runs (152 atoms): 340 to 747 s each on 16 vCPUs (AMD EPYC, Intel Xeon)."]}